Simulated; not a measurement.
{"material": "amorphous SiO₂/largely crystalline HfO₂ with an oxide layer of 75% Sr and 25% In", "family": "dipole layers between amorphous silica and largely crystalline hafnia", "design": {"dopant": "Sr", "codopant": "In", "share": 25}, "added_cations_1e14_per_cm2": {"In": 1.81, "Sr": 5.44}, "method": "Learned potentials made this structure. NEP89 quenched the two films, and PET-MAD relaxed them, and then, with every mass set to 25 u, melted the middle of the stack at 5000 K, held it at 3200 K for 4.5 ps, cooled it to 1400 K in 9 ps and then to 100 K, and relaxed it. r²SCAN at 500 eV (PAW, Γ point, dipole correction) then relaxed it for up to 12 steps, towards 0.12 eV/Å. Atoms tagged 0 stayed where the potentials put them, and those tagged 2 moved as one body. The undoped stacks' and crystalline oxides' values were calculated beforehand in the DFT code, with the same PAW files. A threshold shift is the vacuum step of a blank, which is the same stack with a layer of HfO₂, less this stack's.", "check_against_measurements": "This method missed its check: for six elements, differences between mean shifts were 0.32 V off, where 0.25 was allowed and predicting no change gives 0.44. That supports a large change's direction, and not its size. The other quantities are unchecked. No measured shift was compared for In. Measured with Sr alone, in other stacks: the most negative of five caps of unknown dose (Kirsch et al., Applied Physics Letters, 2008), whose shifts were 0.25 to 0.6 V in size (Sivasubramani et al., VLSI Symposium 2007).", "limits": "There is no silicon channel, gate metal or fixed charge, and the layer was put at the interface by hand. The potentials have no explicit long-range electrostatics. PET-MAD's energies favour large dipoles more than r²SCAN's do, so it probably exaggerates differences between layers. The slab's free faces can set its gap. The melt's height is fixed by an assumed volume for each oxide, which the added thickness mostly repeats.", "note": "This is one small glass. Its step scatters from glass to glass by 0.6 to 1.2 V, depending on the layer, so only the mean of many is a prediction. A state's shares are as the DFT code divides it among the atoms, and another division would give other shares.", "zero_of_the_shifts": "The blank only adds HfO₂ to HfO₂, which should shift nothing, yet its vacuum step lies 0.26 ± 0.05 V from that of the stack with no layer, for an unknown cause. So the zero of these shifts is unsure by about that much, and those from the blank were mostly more negative than the measured ones.", "threshold_shift_of_all_cells_V": {"mean": -1.067, "standard_error": 0.08, "cells": 127, "mean_from_the_stack_with_no_layer": -0.805}, "r2SCAN": {"vacuum_step_hafnia_less_silica_eV": 0.381, "slab_gap_eV": 3.627, "highest_filled_state_shares": {"Si": 0.05, "O": 0.95, "Hf": 0.0, "In": 0.0, "Sr": 0.01}, "lowest_empty_state_shares": {"Si": 0.27, "O": 0.66, "Hf": 0.0, "In": 0.02, "Sr": 0.05}, "threshold_shift_V": -2.356, "largest_force_left_eV_per_angstrom": 0.084, "dopants": {"In": {"effective_coordination_number": 5.36, "oxygen_bond_angstrom": 2.123, "share_of_its_oxygens_on_Si": 0.64, "share_of_its_oxygens_on_Hf": 0.64}, "Sr": {"effective_coordination_number": 5.36, "oxygen_bond_angstrom": 2.53, "share_of_its_oxygens_on_Si": 0.68, "share_of_its_oxygens_on_Hf": 0.44}}, "Si_O_Si_bridges": 40, "oxygens_on_one_Si": 16, "O_O_bonds": 0}, "structure_from_the_learned_potentials": {"cell_angstrom": [10.5, 10.5, 29.0], "elements": "Si Si O O O Si O Si Si O O Si O O Si O O O O O O Si O O Si Si Si Si O O O Si O O O O Si O Si O O O O O Si O O O Si O O Si O Si O O Si O O O Si O Si O O O O O Si O Si O O O O Hf O Hf O Hf O O Hf O Hf Hf O O Hf O O O Hf O Hf O Hf O O O Hf O Hf O Hf Hf O Hf O O O O O O O O O O O O Hf O O O O Hf Hf O O Hf O O O Hf Hf Hf O Hf O O Hf O O O In Sr O O Sr O O O O Sr Sr In O O O Sr Sr", "tags": "01101100010001111011011010111101100111011111110010010011101000001100010021211111222212222112121221111122111221211121212122121212122221222111221111111111111111111", "positions_angstrom": [[5.265, 9.789, 6.291], [7.584, 5.747, 9.414], [1.969, 4.067, 15.63], [4.364, 3.748, 6.696], [8.618, 5.078, 10.47], [2.998, 4.767, 14.594], [2.082, 4.79, 7.347], [4.171, 7.804, 8.305], [0.012, 1.104, 7.018], [6.106, 8.199, 12.619], [4.382, 6.175, 8.024], [0.307, 8.926, 6.027], [2.952, 1.602, 7.501], [0.08, 8.15, 15.119], [0.129, 7.86, 10.881], [8.575, 2.986, 12.893], [4.086, 1.768, 14.728], [5.263, 8.869, 7.669], [0.14, 3.684, 11.485], [10.056, 8.174, 12.32], [6.665, 4.502, 8.817], [4.015, 5.192, 11.852], [1.806, 2.921, 9.252], [0.81, 10.486, 6.13], [0.26, 1.814, 15.577], [8.231, 9.89, 6.264], [2.927, 9.402, 10.585], [6.582, 6.711, 12.185], [6.148, 3.005, 13.67], [2.785, 0.432, 9.903], [0.596, 0.721, 8.516], [7.113, 2.344, 12.527], [0.44, 2.323, 13.923], [3.448, 6.298, 5.655], [4.139, 8.991, 5.365], [4.534, 4.458, 15.11], [0.946, 9.532, 15.114], [6.623, 2.787, 10.986], [2.056, 1.378, 8.834], [3.173, 4.231, 12.992], [9.428, 8.285, 9.818], [3.262, 6.55, 11.692], [6.788, 6.766, 10.476], [6.072, 2.85, 16.317], [10.216, 4.844, 10.406], [3.756, 9.836, 11.872], [1.498, 8.148, 5.236], [10.365, 4.466, 8.823], [10.113, 3.496, 13.064], [6.758, 9.815, 5.605], [2.825, 8.132, 7.446], [5.747, 3.5, 9.801], [8.307, 6.558, 8.116], [2.994, 7.885, 5.838], [4.004, 8.446, 9.767], [1.83, 9.999, 13.858], [5.178, 2.925, 14.986], [8.932, 0.849, 6.655], [1.468, 8.747, 10.577], [9.318, 9.075, 5.337], [3.603, 5.219, 6.916], [0.397, 2.699, 6.908], [4.455, 2.186, 7.303], [5.073, 0.924, 6.466], [4.451, 4.2, 10.541], [0.446, 6.265, 10.668], [5.297, 2.321, 8.702], [10.45, 8.149, 7.445], [1.056, 3.74, 8.016], [5.499, 5.536, 12.5], [9.045, 8.014, 8.274], [8.076, 9.159, 7.696], [2.157, 5.639, 23.705], [7.685, 2.034, 18.538], [9.153, 5.639, 23.701], [2.164, 3.061, 18.308], [3.878, 9.765, 18.113], [4.032, 5.936, 19.447], [0.895, 6.974, 17.672], [7.243, 0.332, 19.592], [9.146, 2.83, 23.761], [2.152, 0.388, 23.711], [0.404, 1.68, 23.339], [0.408, 0.427, 21.755], [0.492, 0.411, 19.668], [9.16, 9.518, 22.241], [9.158, 0.39, 23.712], [0.403, 3.153, 21.952], [3.905, 6.929, 23.337], [9.108, 10.13, 20.101], [5.924, 6.981, 19.152], [5.654, 8.079, 23.764], [7.484, 5.803, 19.645], [5.65, 0.388, 23.697], [0.781, 5.725, 16.111], [7.413, 0.422, 21.755], [2.156, 4.266, 22.234], [9.163, 6.87, 19.366], [2.026, 4.403, 19.992], [2.267, 1.692, 19.759], [5.689, 3.15, 18.364], [5.595, 9.735, 20.181], [9.15, 4.264, 22.235], [7.391, 5.675, 21.755], [0.497, 5.842, 19.539], [3.969, 0.558, 19.66], [10.452, 4.891, 13.774], [5.648, 4.268, 22.238], [2.157, 2.831, 23.762], [2.109, 9.267, 16.249], [2.155, 8.081, 23.763], [1.608, 1.726, 16.516], [2.221, 9.685, 20.118], [0.506, 4.522, 17.846], [7.409, 8.399, 21.952], [4.936, 9.482, 15.696], [5.65, 5.637, 23.716], [3.955, 1.887, 17.866], [3.893, 0.42, 21.75], [9.21, 4.386, 20.016], [5.656, 9.51, 22.234], [5.648, 2.829, 23.762], [2.218, 6.978, 19.819], [3.906, 8.395, 21.944], [7.393, 4.613, 17.975], [3.9, 1.679, 23.331], [9.136, 3.318, 18.115], [3.902, 3.143, 21.936], [5.705, 4.518, 20.061], [7.404, 6.928, 23.339], [0.408, 8.399, 21.942], [0.409, 5.676, 21.75], [7.398, 3.149, 21.942], [2.204, 8.476, 18.329], [0.408, 6.932, 23.333], [2.157, 9.517, 22.236], [3.909, 5.672, 21.753], [5.536, 8.42, 17.461], [5.608, 1.748, 19.806], [9.361, 6.015, 15.844], [7.4, 1.682, 23.333], [9.16, 8.079, 23.764], [3.825, 7.195, 17.806], [6.81, 7.596, 16.204], [3.482, 0.438, 16.281], [6.973, 9.615, 14.543], [7.068, 9.689, 17.956], [10.309, 0.219, 15.437], [7.074, 5.319, 15.502], [0.07, 2.133, 18.784], [0.496, 9.602, 18.233], [7.781, 6.279, 13.17], [9.597, 2.742, 16.198], [3.583, 8.159, 13.686], [2.622, 1.476, 12.792], [9.66, 6.813, 13.769], [2.445, 6.288, 14.777], [7.026, 0.742, 12.588], [3.916, 4.357, 18.2], [9.144, 8.272, 17.383], [6.122, 9.776, 10.863]]}, "structure_after_r2SCAN": {"cell_angstrom": [10.5, 10.5, 29.0], "elements": "Si Si O O O Si O Si Si O O Si O O Si O O O O O O Si O O Si Si Si Si O O O Si O O O O Si O Si O O O O O Si O O O Si O O Si O Si O O Si O O O Si O Si O O O O O Si O Si O O O O Hf O Hf O Hf O O Hf O Hf Hf O O Hf O O O Hf O Hf O Hf O O O Hf O Hf O Hf Hf O Hf O O O O O O O O O O O O Hf O O O O Hf Hf O O Hf O O O Hf Hf Hf O Hf O O Hf O O O In Sr O O Sr O O O O Sr Sr In O O O Sr Sr", "tags": "01101100010001111011011010111101100111011111110010010011101000001100010021211111222212222112121221111122111221211121212122121212122221222111221111111111111111111", "positions_angstrom": [[5.265, 9.789, 6.291], [7.572, 5.748, 9.389], [2.041, 3.885, 15.447], [4.364, 3.748, 6.696], [8.615, 5.102, 10.437], [3.061, 4.633, 14.449], [2.082, 4.79, 7.347], [4.171, 7.804, 8.305], [0.012, 1.104, 7.018], [6.237, 8.206, 12.565], [4.382, 6.175, 8.024], [0.307, 8.926, 6.027], [2.952, 1.602, 7.501], [0.106, 7.982, 14.909], [0.126, 7.898, 10.854], [8.623, 2.993, 12.794], [4.13, 1.628, 14.405], [5.263, 8.869, 7.669], [0.166, 3.689, 11.379], [9.986, 8.18, 12.265], [6.665, 4.502, 8.817], [3.977, 5.174, 11.744], [1.818, 2.921, 9.24], [0.81, 10.486, 6.13], [0.263, 1.612, 15.268], [8.231, 9.89, 6.264], [2.949, 9.392, 10.584], [6.568, 6.703, 12.102], [6.148, 2.999, 13.399], [2.777, 0.436, 9.911], [0.596, 0.721, 8.516], [7.206, 2.302, 12.388], [0.492, 2.201, 13.665], [3.448, 6.298, 5.655], [4.139, 8.991, 5.365], [4.583, 4.29, 14.951], [0.946, 9.37, 14.79], [6.736, 2.716, 10.848], [2.056, 1.378, 8.834], [3.186, 4.154, 12.839], [9.427, 8.331, 9.795], [3.176, 6.482, 11.473], [6.731, 6.759, 10.397], [6.157, 2.572, 15.989], [10.21, 4.883, 10.376], [3.854, 9.82, 11.818], [1.498, 8.148, 5.236], [10.365, 4.466, 8.823], [10.174, 3.442, 12.94], [6.758, 9.815, 5.605], [2.825, 8.132, 7.446], [5.791, 3.477, 9.772], [8.307, 6.558, 8.116], [2.994, 7.885, 5.838], [4.01, 8.447, 9.75], [1.761, 9.864, 13.5], [5.214, 2.77, 14.718], [8.932, 0.849, 6.655], [1.473, 8.768, 10.555], [9.318, 9.075, 5.337], [3.603, 5.219, 6.916], [0.397, 2.699, 6.908], [4.455, 2.186, 7.303], [5.073, 0.924, 6.466], [4.51, 4.158, 10.507], [0.427, 6.305, 10.623], [5.297, 2.321, 8.702], [10.45, 8.149, 7.445], [1.056, 3.74, 8.016], [5.386, 5.645, 12.48], [9.045, 8.014, 8.274], [8.076, 9.159, 7.696], [2.206, 5.378, 23.297], [7.715, 1.835, 18.198], [9.202, 5.378, 23.294], [2.199, 2.874, 17.914], [3.905, 9.564, 17.738], [4.077, 5.718, 19.082], [0.917, 6.776, 17.354], [7.297, 0.116, 19.201], [9.195, 2.569, 23.353], [2.201, 0.128, 23.303], [0.453, 1.42, 22.931], [0.457, 0.166, 21.348], [0.53, 0.192, 19.262], [9.208, 9.257, 21.834], [9.207, 0.129, 23.305], [0.452, 2.892, 21.545], [3.954, 6.668, 22.929], [9.153, 9.864, 19.668], [5.98, 6.768, 18.797], [5.703, 7.818, 23.356], [7.529, 5.576, 19.273], [5.699, 0.128, 23.29], [0.763, 5.528, 15.808], [7.462, 0.161, 21.347], [2.205, 4.006, 21.826], [9.206, 6.644, 19.038], [2.063, 4.172, 19.603], [2.294, 1.464, 19.331], [5.736, 2.919, 18.026], [5.652, 9.476, 19.727], [9.199, 4.003, 21.828], [7.44, 5.414, 21.347], [0.545, 5.63, 19.19], [3.999, 0.344, 19.281], [10.542, 4.823, 13.672], [5.697, 4.008, 21.83], [2.206, 2.57, 23.354], [2.185, 9.083, 15.841], [2.204, 7.82, 23.355], [1.629, 1.505, 16.154], [2.26, 9.453, 19.72], [0.507, 4.32, 17.506], [7.458, 8.139, 21.544], [4.996, 9.342, 15.398], [5.699, 5.376, 23.308], [4.004, 1.698, 17.489], [3.942, 0.159, 21.342], [9.236, 4.155, 19.635], [5.705, 9.25, 21.826], [5.696, 2.568, 23.354], [2.273, 6.757, 19.459], [3.955, 8.135, 21.536], [7.412, 4.394, 17.606], [3.949, 1.419, 22.923], [9.157, 3.119, 17.767], [3.951, 2.882, 21.529], [5.755, 4.292, 19.676], [7.453, 6.668, 22.931], [0.457, 8.139, 21.534], [0.458, 5.416, 21.342], [7.446, 2.888, 21.535], [2.251, 8.259, 17.957], [0.457, 6.672, 22.925], [2.206, 9.256, 21.828], [3.958, 5.412, 21.345], [5.585, 8.243, 17.19], [5.642, 1.515, 19.454], [9.32, 5.87, 15.641], [7.449, 1.422, 22.925], [9.209, 7.818, 23.357], [3.878, 6.995, 17.45], [6.813, 7.424, 15.904], [3.526, 0.266, 15.938], [7.131, 9.685, 14.532], [7.145, 9.574, 17.494], [10.276, 0.039, 15.101], [7.057, 5.153, 15.226], [0.075, 1.903, 18.39], [0.575, 9.423, 17.797], [7.79, 6.089, 12.938], [9.595, 2.556, 15.839], [3.678, 8.078, 13.617], [2.605, 1.427, 12.569], [9.588, 6.717, 13.618], [2.511, 6.145, 14.611], [7.166, 0.708, 12.483], [3.959, 4.152, 17.844], [9.181, 8.087, 17.115], [6.196, 9.758, 10.829]]}, "run_times": ["melt and quench of 2 cells with the learned potential PET-MAD, 64 runs (161 atoms): 3,834 to 8,552 s each on 4 vCPUs (AMD EPYC).", "r²SCAN relaxation, 128 runs (161 atoms): 103 to 1,333 s each on 16 vCPUs (AMD EPYC, Intel Xeon).", "HSE06 single point, 4 runs (161 atoms): 414 to 574 s each on 16 vCPUs (AMD EPYC)."]}